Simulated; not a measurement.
{"formula": "MnB4", "space_group": "Pnnm", "property": "vacancy", "of": {"defect": "Mn vacancy", "charge": 0}, "method": {"name": "r²SCAN supercell, relaxed in a fixed cell", "program": "dft", "known_error": "In 25 pure metals the vacancy's energy was 0.3 eV from the measured one on average and up to 1.1 eV off; no alloy or metallic compound was checked, and of magnetic compounds only two oxides, whose O vacancies were 0.3 and 0.9 eV too high."}, "notes": ["Those differ slightly, which adds to the error of any difference between the runs, and can by itself fail a check.", "It is in an antiferromagnetic supercell of 120 atoms that repeats every 9.2 Å.", "In the compound the chemical potential of Mn is at most its element's, and wherever it is lower, the vacancy costs less by as much.", "The remaining notes are on the crystal's structure and ground state.", "r²SCAN can give a metal moments that are too large, or that the real one lacks, and can choose the wrong order."], "structure": {"cell": {"a": 4.594, "b": 5.336, "c": 2.938}, "sites": [["Mn", "2a", 0, 0, 0], ["B", "4g", 0.1666, 0.3691, 0], ["B", "4g", 0.2345, 0.6835, 0]], "relaxed_in": "r²SCAN", "starting_structure": "a calculated one from the Materials Project"}, "values": {"formation_energy_with_its_atom_put_in_its_element_eV": 3.31, "the_same_with_no_atom_moved_eV": 4.06, "element_as": "antiferromagnetic δ-Mn (space group Im-3m, lower in r²SCAN than its usual form)", "change_of_net_moment_muB": 3.1}, "ground_state": {"method": "r²SCAN", "program": "dft", "energy_above_hull_meV_per_atom": 0, "magnetic_order": "antiferromagnetic"}, "notes_on_the_results": {"notes": ["Relaxing moves the nearest atoms: 12 B by between 0.24 Å inwards and 0.02 Å outwards. The only distance that shortens by 0.4 Å or more, to under 3.6 Å, is B–B, from 4.01 to 3.53 Å.", "A learned potential (PET-OMat) gave DFT its first guess, and found no other low minimum by pushing the atoms around this vacancy.", "The remaining notes are on the crystal's structure and ground state.", "The crystal's relaxation began in space group P2_1/c with 20 atoms in the primitive cell, and ended within 0.03 Å of the higher symmetry of space group Pnnm."]}, "run_times": {"this_property": ["Choice of a supercell: 2 s on 16 vCPUs (AMD EPYC).", "The learned potential PET-OMat, relaxations of a supercell with a vacancy (119 atoms, 1 defect position): 37 s on 16 vCPUs (Intel Xeon).", "r²SCAN relaxation in a fixed cell (119 atoms, 3×3×3 k-mesh, spin-polarised, 5 steps): 16 min on 16 vCPUs (AMD EPYC).", "r²SCAN single point, 4 runs (spin-polarised): from 10 s (20 atoms, 162 k-points) to 5.8 min (119 atoms, 200 k-points) on 16 vCPUs (AMD EPYC), summing to 9.0 min.", "r²SCAN relaxation in a fixed cell (120 atoms, 3×3×3 k-mesh, spin-polarised, 5 steps): 94 s on 16 vCPUs (AMD EPYC).", "Together these used 7.1 vCPU-hours.", "Its runs, timed or not, include those on the perfect crystal, but not any shared ones behind its element's energy."]}}